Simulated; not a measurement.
{"material": "amorphous SiO₂/largely crystalline HfO₂ with an oxide layer of 75% Ba and 25% B", "family": "dipole layers between amorphous silica and largely crystalline hafnia", "design": {"dopant": "B", "codopant": "Ba", "share": 75}, "added_cations_1e14_per_cm2": {"B": 1.81, "Ba": 5.44}, "method": "Learned potentials made this structure. NEP89 quenched the two films, and PET-MAD relaxed them, and then, with every mass set to 25 u, melted the middle of the stack at 5000 K, held it at 3200 K for 4.5 ps, cooled it to 1400 K in 9 ps and then to 100 K, and relaxed it. r²SCAN at 500 eV (PAW, Γ point, dipole correction) then relaxed it for up to 12 steps, towards 0.12 eV/Å. Atoms tagged 0 stayed where the potentials put them, and those tagged 2 moved as one body. The undoped stacks' and crystalline oxides' values were calculated beforehand in the DFT code, with the same PAW files. A threshold shift is the vacuum step of a blank, which is the same stack with a layer of HfO₂, less this stack's.", "check_against_measurements": "This method missed its check: for six elements, differences between mean shifts were 0.32 V off, where 0.25 was allowed and predicting no change gives 0.44. That supports a large change's direction, and not its size. The other quantities are unchecked. No measured shift was compared for B. No measured shift was compared for Ba.", "limits": "There is no silicon channel, gate metal or fixed charge, and the layer was put at the interface by hand. The potentials have no explicit long-range electrostatics. PET-MAD's energies favour large dipoles more than r²SCAN's do, so it probably exaggerates differences between layers. The slab's free faces can set its gap. The melt's height is fixed by an assumed volume for each oxide, which the added thickness mostly repeats.", "note": "This is one small glass. Its step scatters from glass to glass by 0.6 to 1.2 V, depending on the layer, so only the mean of many is a prediction. A state's shares are as the DFT code divides it among the atoms, and another division would give other shares.", "zero_of_the_shifts": "The blank only adds HfO₂ to HfO₂, which should shift nothing, yet its vacuum step lies 0.26 ± 0.05 V from that of the stack with no layer, for an unknown cause. So the zero of these shifts is unsure by about that much, and those from the blank were mostly more negative than the measured ones.", "threshold_shift_of_all_cells_V": {"mean": -1.201, "standard_error": 0.093, "cells": 127, "mean_from_the_stack_with_no_layer": -0.94}, "r2SCAN": {"vacuum_step_hafnia_less_silica_eV": -0.757, "slab_gap_eV": 3.688, "highest_filled_state_shares": {"O": 0.95, "Si": 0.04, "Hf": 0.0, "B": 0.0, "Ba": 0.01}, "lowest_empty_state_shares": {"O": 0.42, "Si": 0.0, "Hf": 0.56, "B": 0.01, "Ba": 0.01}, "threshold_shift_V": -0.836, "largest_force_left_eV_per_angstrom": 0.09, "dopants": {"B": {"effective_coordination_number": 2.49, "oxygen_bond_angstrom": 1.32, "share_of_its_oxygens_on_Si": 0.0, "share_of_its_oxygens_on_Hf": 0.6}, "Ba": {"effective_coordination_number": 5.47, "oxygen_bond_angstrom": 2.687, "share_of_its_oxygens_on_Si": 0.63, "share_of_its_oxygens_on_Hf": 0.33}}, "Si_O_Si_bridges": 44, "oxygens_on_one_Si": 8, "O_O_bonds": 0}, "structure_from_the_learned_potentials": {"cell_angstrom": [10.5, 10.5, 29.0], "elements": "O O O Si O O Si O O Si Si Si O O Si Si O Si O Si O Si Si Si O O Si O Si O O O Si Si O O Si O O Si O O Si O O O O O O O O O O Si O Si Si O O Si O O O O O O O O Si O O O O O O O Hf Hf Hf Hf Hf Hf O Hf O Hf O O O O Hf O Hf O O O Hf O O Hf O O O O O O Hf Hf O O O O Hf Hf O O O O O O O O O O Hf O O O O O Hf Hf Hf Hf O Hf O Hf O O O O O Hf O B O Ba O Ba O O B Ba O Ba O Ba O Ba O", "tags": "10010000100000111011110111110010001010000100001011110011000110000111010121122221211111121222112222112211111121212121211121222121221122221212122111111111111111111", "positions_angstrom": [[0.577, 10.19, 12.688], [1.394, 6.51, 7.26], [8.62, 4.161, 5.003], [0.775, 6.359, 10.798], [8.257, 10.079, 8.542], [5.277, 7.773, 5.474], [3.845, 8.242, 6.042], [9.301, 0.424, 6.441], [4.842, 8.328, 9.966], [4.896, 7.31, 8.753], [1.675, 0.043, 8.628], [8.517, 4.153, 8.131], [9.757, 8.275, 7.174], [2.667, 0.768, 7.591], [8.446, 10.049, 10.176], [6.171, 3.296, 11.039], [6.085, 2.042, 12.024], [6.628, 7.547, 6.328], [4.429, 5.862, 9.395], [4.945, 1.608, 13.121], [4.16, 1.915, 9.746], [6.051, 9.477, 14.484], [4.367, 3.67, 6.045], [7.6, 8.158, 12.19], [9.878, 9.25, 10.429], [10.0, 5.412, 11.394], [8.385, 5.365, 11.041], [0.919, 7.643, 11.815], [2.022, 5.938, 5.877], [6.277, 7.185, 7.895], [7.323, 9.119, 10.942], [3.202, 4.806, 5.911], [3.911, 0.792, 6.581], [8.727, 9.536, 7.092], [6.425, 2.872, 9.476], [3.847, 7.892, 7.646], [10.436, 8.972, 11.941], [3.892, 2.138, 5.623], [4.679, 3.568, 7.635], [0.535, 7.675, 7.98], [0.061, 2.708, 6.171], [7.54, 4.087, 11.628], [7.195, 4.681, 5.673], [7.486, 8.92, 6.26], [1.434, 8.998, 8.224], [0.747, 5.16, 5.161], [4.852, 8.895, 15.372], [3.81, 9.864, 5.8], [0.205, 6.916, 9.391], [8.524, 0.908, 10.978], [6.515, 8.248, 13.407], [3.586, 1.279, 12.231], [7.202, 4.192, 7.211], [10.064, 4.243, 5.822], [7.607, 6.625, 11.634], [3.871, 5.55, 10.897], [5.148, 2.332, 8.563], [7.341, 6.294, 5.612], [0.371, 0.977, 8.427], [2.953, 1.66, 10.772], [2.223, 0.258, 10.154], [2.702, 7.331, 5.288], [9.688, 4.899, 7.274], [8.979, 2.593, 8.247], [5.714, 4.137, 5.195], [2.18, 5.577, 10.714], [4.821, 4.195, 11.272], [8.383, 5.008, 9.47], [9.943, 1.676, 7.296], [4.11, 6.426, 12.209], [5.21, 1.019, 7.576], [1.423, 9.32, 18.042], [9.994, 0.721, 23.997], [10.393, 0.31, 16.24], [5.981, 1.896, 19.385], [1.245, 3.114, 21.981], [2.997, 4.531, 22.463], [1.244, 1.868, 23.569], [8.25, 7.113, 23.572], [8.702, 7.975, 19.545], [6.497, 4.532, 22.462], [6.793, 5.676, 18.245], [0.943, 1.722, 18.716], [4.652, 0.321, 19.424], [8.484, 6.659, 17.96], [2.537, 2.297, 17.805], [2.862, 7.164, 16.502], [8.256, 8.362, 21.99], [2.902, 4.448, 20.4], [1.246, 5.642, 22.182], [9.997, 9.777, 22.475], [1.248, 8.363, 21.989], [10.144, 0.269, 18.372], [10.159, 9.584, 20.225], [10.0, 8.41, 23.952], [2.996, 8.411, 23.945], [8.246, 1.866, 23.567], [2.994, 3.164, 23.938], [8.836, 9.2, 18.031], [3.324, 9.106, 16.69], [9.995, 3.162, 23.943], [4.745, 0.393, 22.179], [1.785, 1.771, 16.021], [6.858, 7.15, 19.821], [7.307, 10.136, 15.203], [2.57, 6.854, 19.33], [4.982, 7.819, 20.002], [1.15, 5.186, 19.686], [4.748, 5.646, 22.174], [0.011, 6.968, 19.729], [6.494, 3.163, 23.933], [4.873, 5.848, 19.21], [2.994, 9.78, 22.472], [3.566, 5.725, 17.672], [3.001, 5.969, 23.991], [7.64, 3.908, 18.012], [8.248, 0.389, 22.183], [9.898, 4.261, 20.219], [3.172, 9.53, 20.386], [5.484, 5.78, 16.705], [2.996, 0.723, 23.994], [6.583, 4.328, 20.332], [1.244, 0.391, 22.184], [4.743, 3.119, 21.979], [6.495, 9.78, 22.471], [4.19, 3.65, 17.824], [6.498, 5.969, 23.99], [4.587, 8.802, 18.342], [8.252, 3.114, 21.981], [8.248, 5.642, 22.179], [8.216, 3.109, 19.766], [4.708, 3.494, 19.843], [4.744, 1.869, 23.563], [4.749, 7.115, 23.569], [9.996, 5.967, 23.995], [9.997, 4.529, 22.467], [6.108, 9.619, 20.334], [1.248, 7.114, 23.574], [1.775, 4.566, 17.908], [6.499, 8.411, 23.943], [8.666, 1.456, 18.867], [4.747, 8.368, 21.987], [6.493, 0.722, 23.992], [1.469, 8.492, 19.819], [1.981, 9.957, 15.454], [1.235, 0.527, 15.874], [8.674, 5.71, 14.935], [5.488, 5.421, 14.094], [3.431, 1.89, 19.74], [9.084, 0.855, 13.891], [8.356, 3.218, 14.939], [9.076, 8.502, 12.833], [8.579, 4.456, 14.991], [3.586, 8.94, 11.948], [1.966, 2.852, 10.866], [6.373, 1.974, 16.646], [3.904, 0.641, 17.505], [10.169, 2.645, 10.734], [4.971, 2.632, 14.331], [9.908, 7.902, 16.121], [5.362, 0.065, 13.477]]}, "structure_after_r2SCAN": {"cell_angstrom": [10.5, 10.5, 29.0], "elements": "O O O Si O O Si O O Si Si Si O O Si Si O Si O Si O Si Si Si O O Si O Si O O O Si Si O O Si O O Si O O Si O O O O O O O O O O Si O Si Si O O Si O O O O O O O O Si O O O O O O O Hf Hf Hf Hf Hf Hf O Hf O Hf O O O O Hf O Hf O O O Hf O O Hf O O O O O O Hf Hf O O O O Hf Hf O O O O O O O O O O Hf O O O O O Hf Hf Hf Hf O Hf O Hf O O O O O Hf O B O Ba O Ba O O B Ba O Ba O Ba O Ba O", "tags": "10010000100000111011110111110010001010000100001011110011000110000111010121122221211111121222112222112211111121212121211121222121221122221212122111111111111111111", "positions_angstrom": [[0.694, 9.95, 12.658], [1.394, 6.51, 7.26], [8.62, 4.161, 5.003], [0.804, 6.196, 10.694], [8.257, 10.079, 8.542], [5.277, 7.773, 5.474], [3.845, 8.242, 6.042], [9.301, 0.424, 6.441], [4.796, 8.29, 9.991], [4.896, 7.31, 8.753], [1.675, 0.043, 8.628], [8.517, 4.153, 8.131], [9.757, 8.275, 7.174], [2.667, 0.768, 7.591], [8.485, 9.929, 10.148], [6.204, 3.17, 11.06], [6.063, 1.912, 12.039], [6.628, 7.547, 6.328], [4.462, 5.829, 9.34], [4.931, 1.454, 13.131], [4.067, 1.997, 9.71], [6.083, 9.149, 14.396], [4.367, 3.67, 6.045], [7.636, 7.977, 12.018], [9.977, 9.216, 10.353], [10.05, 5.238, 11.318], [8.423, 5.191, 11.034], [0.954, 7.466, 11.724], [2.022, 5.938, 5.877], [6.277, 7.185, 7.895], [7.421, 8.829, 10.694], [3.202, 4.806, 5.911], [3.911, 0.792, 6.581], [8.727, 9.536, 7.092], [6.437, 2.755, 9.486], [3.847, 7.892, 7.646], [10.492, 8.806, 11.848], [3.892, 2.138, 5.623], [4.679, 3.568, 7.635], [0.535, 7.675, 7.98], [0.061, 2.708, 6.171], [7.642, 3.865, 11.585], [7.195, 4.681, 5.673], [7.486, 8.92, 6.26], [1.434, 8.998, 8.224], [0.747, 5.16, 5.161], [4.973, 8.226, 15.11], [3.81, 9.864, 5.8], [0.182, 6.847, 9.349], [8.477, 0.702, 11.079], [6.494, 8.17, 13.124], [3.666, 1.028, 12.173], [7.202, 4.192, 7.211], [10.064, 4.243, 5.822], [7.613, 6.414, 11.624], [3.882, 5.457, 10.816], [5.148, 2.332, 8.563], [7.341, 6.294, 5.612], [0.371, 0.977, 8.427], [2.96, 1.591, 10.81], [2.209, 0.236, 10.146], [2.702, 7.331, 5.288], [9.688, 4.899, 7.274], [8.979, 2.593, 8.247], [5.714, 4.137, 5.195], [2.194, 5.406, 10.544], [4.909, 4.156, 11.232], [8.326, 5.0, 9.449], [9.943, 1.676, 7.296], [3.991, 6.327, 12.138], [5.21, 1.019, 7.576], [1.705, 8.178, 17.845], [10.258, -0.462, 23.794], [10.583, -0.814, 16.114], [6.224, 0.79, 19.112], [1.509, 1.932, 21.779], [3.261, 3.349, 22.26], [1.509, 0.686, 23.366], [8.514, 5.931, 23.37], [8.96, 6.83, 19.362], [6.761, 3.35, 22.259], [7.083, 4.534, 18.158], [1.175, 0.594, 18.552], [4.941, -0.788, 19.142], [8.721, 5.56, 17.746], [2.719, 1.19, 17.609], [3.403, 6.039, 16.169], [8.52, 7.18, 21.787], [3.15, 3.307, 20.185], [1.51, 4.459, 21.979], [10.261, 8.595, 22.272], [1.512, 7.181, 21.786], [10.381, -0.874, 18.258], [10.439, 8.414, 20.032], [10.264, 7.227, 23.749], [3.26, 7.229, 23.742], [8.51, 0.684, 23.364], [3.258, 1.982, 23.735], [9.041, 8.101, 17.876], [3.503, 8.052, 16.533], [10.259, 1.98, 23.74], [5.009, -0.789, 21.976], [1.95, 0.636, 15.82], [7.129, 6.031, 19.671], [7.362, 9.654, 15.188], [2.769, 5.688, 19.02], [5.246, 6.744, 19.786], [1.385, 4.025, 19.475], [5.012, 4.463, 21.971], [0.251, 5.805, 19.564], [6.758, 1.98, 23.73], [5.11, 4.773, 19.035], [3.258, 8.597, 22.269], [3.837, 4.586, 17.49], [3.265, 4.786, 23.788], [7.992, 2.796, 17.844], [8.512, -0.793, 21.98], [10.159, 3.093, 20.026], [3.46, 8.32, 20.166], [5.816, 4.546, 16.608], [3.26, -0.459, 23.791], [6.825, 3.194, 20.116], [1.508, -0.791, 21.982], [5.007, 1.937, 21.776], [6.76, 8.598, 22.268], [4.386, 2.528, 17.683], [6.762, 4.787, 23.787], [4.859, 7.712, 18.094], [8.516, 1.932, 21.778], [8.512, 4.46, 21.976], [8.476, 1.955, 19.586], [4.936, 2.326, 19.678], [5.008, 0.687, 23.36], [5.013, 5.933, 23.366], [10.261, 4.785, 23.792], [10.262, 3.347, 22.264], [6.361, 8.496, 20.117], [1.512, 5.932, 23.371], [2.004, 3.405, 17.696], [6.763, 7.229, 23.74], [8.937, 0.257, 18.838], [5.011, 7.185, 21.784], [6.758, -0.46, 23.789], [1.731, 7.312, 19.618], [2.124, 8.806, 15.226], [1.415, -0.617, 15.689], [8.212, 5.262, 14.437], [5.244, 5.36, 14.146], [3.68, 0.718, 19.543], [9.357, 0.409, 14.132], [8.345, 2.757, 14.617], [9.109, 8.324, 12.685], [8.296, 4.01, 14.544], [3.512, 8.813, 12.059], [1.954, 2.728, 11.156], [6.328, 1.489, 16.275], [4.063, -0.454, 17.272], [10.155, 2.412, 10.809], [4.819, 2.537, 14.275], [9.778, 7.032, 15.788], [5.343, -0.032, 13.73]]}, "run_times": ["melt and quench of 2 cells with the learned potential PET-MAD, 64 runs (161 atoms): 2,412 to 5,776 s each on 4 vCPUs (AMD EPYC, Intel Xeon).", "r²SCAN relaxation, 127 runs (161 atoms): 145 to 1,361 s each on 16 vCPUs (AMD EPYC, Intel Xeon).", "HSE06 single point, 4 runs (161 atoms): 415 to 1,049 s each on 16 vCPUs (AMD EPYC, Intel Xeon)."]}